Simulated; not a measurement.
{"formula": "C15H7BBr4F2N2", "space_group": "C2/c", "property": "spin–orbit splittings at the band edges", "method": {"name": "r²SCAN with spin–orbit coupling", "program": "dft", "known_error": "In our tests on 11 semiconductors with no atom heavier than tellurium, r²SCAN's split-off energies were typically 5% under the measured ones (in Carrier and Wei, arXiv:cond-mat/0403409), while its gaps are usually too narrow, and its spin splittings have had only one test against measurement (Sakano et al., arXiv:1205.3005)."}, "notes": ["The bands, and so the gap, were made self-consistent with spin–orbit coupling, with no atom moved.", "The crystal has an inversion, which with time reversal keeps every level twofold, so no band's spins are split.", "Coordinates of k are in the reciprocal axes of the conventional cell."], "caution": "The crystal's structure or ground state is in some doubt; see the notes after the results.", "values": {"r²SCAN_gap_without_the_coupling_eV": 1.71, "r²SCAN_gap_with_the_coupling_eV": 1.71, "valence_top_at": "near k = (0.33, 0, −0.08)", "conduction_bottom_at": "near k = (0, 0.63, 0.02)", "valence_spin_splitting_meV": 0, "valence_spin_splitting_coefficient_α_eV_Å": 0, "conduction_spin_splitting_meV": 0, "conduction_spin_splitting_coefficient_α_eV_Å": 0}, "structure": {"cell": {"a": 18.638, "b": 11.18, "c": 7.875, "beta": 100.54}, "sites": [["C", "4e", 0, 0.0476, 0.25], ["C", "4e", 0, 0.6663, 0.25], ["C", "4e", 0, 0.797, 0.25], ["C", "8f", 0.0552, 0.015, 0.6918], ["C", "8f", 0.0555, 0.139, 0.6911], ["C", "8f", 0.0655, 0.3973, 0.8017], ["C", "8f", 0.1353, 0.3567, 0.8801], ["C", "8f", 0.1358, 0.4432, 0.3541], ["C", "8f", 0.1791, 0.4572, 0.9129], ["H", "4e", 0, 0.1442, 0.25], ["H", "8f", 0.0974, 0.0334, 0.1421], ["H", "8f", 0.0967, 0.1871, 0.6379], ["H", "8f", 0.1509, 0.2657, 0.9131], ["B", "4e", 0, 0.3949, 0.25], ["N", "8f", 0.0674, 0.4788, 0.2896], ["Br", "8f", 0.1655, 0.2851, 0.3571], ["Br", "8f", 0.2236, 0.036, 0.9751], ["F", "8f", 0.0032, 0.3242, 0.1074]], "relaxed_in": "r²SCAN+rVV10", "starting_structure": "a measured one from the Crystallography Open Database"}, "ground_state": {"method": "r²SCAN+rVV10", "program": "dft", "energy_above_hull_meV_per_atom": 290, "magnetic_order": "none"}, "notes_on_the_results": {"notes": ["Without the coupling, neither edge is a threefold level that lies clear of the other bands, so no split-off energy is given.", "The remaining notes are on the crystal's structure and ground state.", "Its volume ends 6% smaller than in the measured structure from which it began. The calculation leaves out thermal and zero-point expansion.", "In our tests on crystals of molecules, so narrow a gap in r²SCAN+rVV10 was typically 25 to 40% narrower than HSE06's, which may itself be too narrow."]}, "run_times": {"this_property": ["r²SCAN single point, 2 runs (62 atoms): 14 s (12 k-points) and 26 s (50 k-points) on 16 vCPUs (Intel Xeon).", "r²SCAN single point with band energies, 2 runs (62 atoms, 12 k-points): 29 s (bands at 26 k-points) and 39 s (bands at 52 k-points) on 16 vCPUs (Intel Xeon).", "r²SCAN+SOC single point with band energies (62 atoms, 12 k-points, with a search for the band edges over many further k-points): 50 s on 16 vCPUs (Intel Xeon).", "Together these used 42 vCPU-minutes."]}}